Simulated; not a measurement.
{"film": "amorphous In–Zn oxide (In:Zn = 5:1)", "defect": "one added H", "method": "Plane-wave PAW DFT in VASP 6.6.1, with the potentials In_d, Ga_d_GW, Zn, O and H, at 450 eV, in a periodic amorphous cell of about 72 metal atoms, made self-consistent at the one k-point (¼, ¼, ¼). Each run begins with a rough one in PBEsol, which in a charged cell gives a BRMIX warning, as it starts from neutral atoms. Every run is a single point at a structure that r²SCAN relaxed in our DFT code, in a cell that a learned potential had quenched. A defect's structure is a minimum from a search about one site. It needn't be the lowest there, nor its charge the stable one. The cell has one defect for about 100 O, and a uniform background cancels any charge. Its O are matched to the perfect film's by the least movement, which also names any vacant site, and a distance from the defect is from the nearest of that site and its H. r²SCAN and LAK are meta-GGAs, and HSE06 is a screened hybrid. A shift is a core electron's binding energy, as XPS sees it, less its element's mean in the perfect cell. An initial-state shift has no hole, and is that of the depth of r²SCAN's 1s level, for the metals too. A shift with the hole comes from the cost in total energy of taking an electron from one atom's O 1s, In 3d, Ga 2p or Zn 2p shell and out of the cell, while the valence electrons relax, without spin, and the atoms and the other core electrons are held. That cost less the 1s level's depth is set against its mean over eight O, or two atoms of that metal, drawn at random from the perfect cell, and the difference is added to the initial-state shift. A defect's cell is aligned with the perfect one on the levels of the half of the atoms that lie furthest from the defect. The atoms described are any hydroxyl's O, the nearest metal to any H on metal and, where electrons are trapped, the nearby metal or pair of metals whose spheres gain most s electrons in r²SCAN. Beside an H, those must also match the metals that hold the electrons in our DFT code. If that leaves no O or no metal, the most changed one is added, which is that within 4 Å whose 1s level the defect moves most, up or down. In, Ga and Zn count as bonded to O within 2.65, 2.35 and 2.5 Å, and to H within 2.45, 2.2 and 2.25, and H to O within 1.3.", "film's_making": "The film is modelled by 7 cubic, periodic and stoichiometric cells of 174 atoms, with no surface and no hydrogen of their own. A learned potential cooled each from a melt, at 30 K/ps from 1,900 to 700 K, at no pressure. Most compositions were cooled more slowly, but those like this one then tend to crystallise. 1 more of this film's cells was dropped for beginning to crystallise. r²SCAN relaxed the cells to zero pressure, though a cube keeps a shear stress of about 1 GPa, and aged them: it put a vacancy (neutral, and +2) or a proton at each O, or a hydride beside each metal atom, relaxed, undid that and relaxed again, and kept any form that was over 0.04 eV lower with no O–O or metal–metal bond. A wider search can still find lower ones. A sputtered or ALD film isn't made so, and its structure may differ.", "known_errors": "An initial-state shift can have the wrong sign beside a defect: in our first 450 or so defects, r²SCAN's hole added 0.4 to 1.0 eV at a hydroxyl, and took 0.3 to 1.0 eV from a metal with trapped electrons, 0.2 ± 0.1 from a hydride's metal and 0.1 ± 0.2 from an O beside a vacancy. Beside a charged defect that was alone, with no free carriers, the shifts would be roughly 0.2 eV higher for each positive charge and lower for each negative one, which can be 100% of them, and that isn't added. The few drawn atoms leave the zero of the shifts with a hole unsure by about 0.04 eV, or 8% of a shift of 0.5 eV. In five defects' cells, a cutoff of 600 eV or four k-points moved r²SCAN's shifts by at most 0.01 eV, or 2% of their mean size. Between gases, such shifts were within about 5% of those of PySCF with all electrons, though each metal had only two or three gases. No larger cell was tried, and no second code has repeated a film.", "lab_check": "Against hydroxyls' measured O 1s shifts in eight crystalline hydroxides and oxyhydroxides, r²SCAN's were 14% (0.16 eV) off on average, mostly too small, which passes our bar of 25%. LAK's and HSE06's were 12% off. In amorphous InGaZnO₄, ZnGa₂O₄ and ZnAl₂O₄, seven separations of O 1s from a metal's line, less the same in that metal's own oxide, were 92% (0.23 eV) off in r²SCAN, which misses that bar, though the sources themselves scatter by 0.1 to 0.3 eV. The shifts of metal–metal bonds in GaSe and InSe had the right sign and were 33% too small, but are too few for a test. No shift at a vacancy or a hydride was checked.", "series": "XPS shifts: added H atoms in amorphous In–Zn oxide (In:Zn = 5:1)", "cell": {"name": "cell 3, site 108", "atoms_with_no_defect": "In60 Zn12 O102", "side_Å": 13.24, "film's_density_g/cm³": 6.63}, "charge": "−1", "hydrogen_is": "a hydroxyl", "atoms_within_4_Å_of_the_defect_or_described_below,_by_their_numbers_in_this_cell,_xyz_in_Å": "H 174: 0.00 0.00 0.00; O 72: -0.95 0.03 0.19; O 108: 1.20 1.59 -0.39; O 83: 1.54 -1.29 0.50; In 58: -0.76 2.29 -0.53; In 39: 2.03 0.69 1.28; In 7: 0.61 -2.20 -1.28; In 32: -2.41 -0.48 -1.45; In 41: -1.41 -2.07 1.37; O 149: 1.89 -0.88 -2.27; O 167: -1.49 1.35 -2.37; O 122: -1.02 -1.45 -2.76; In 10: 2.34 1.19 -2.04; O 116: -0.81 2.89 1.50; O 86: -0.71 -3.28 -0.21; O 73: -3.00 -1.58 0.20; O 99: 1.76 0.16 3.22; O 106: -0.30 -2.35 3.12; In 42: -0.43 0.29 -3.88; In 20: -1.95 1.70 2.98; In 23: -0.07 -0.20 4.10", "about_this_form": ["This form is a minimum in r²SCAN, but not in HSE06. Relaxing it in HSE06 in our DFT code led to another structure, with a move of 0.7 Å and a formation energy about 0.2 eV lower. All values here, HSE06's included, are at r²SCAN's structure.", "In r²SCAN this form's highest filled level lies over the conduction edge or within 0.3 eV of it, so in a larger cell the band may take its electrons.", "Its H is bonded as at charge +1, and metals nearby trap the two further electrons. Except in Ga-rich films with no In, such forms nearly always lie over their site's form at +1 in HSE06, even with the Fermi level at the conduction edge.", "The film doesn't go back once this defect is undone, so its changes include a lasting rearrangement."], "atoms": [{"line": "O 1s of atom 72", "is": "a hydroxyl's O", "neighbours_(and_how_many_O_each_metal_has)": "In at 2.26 Å (6 O), In at 2.38 Å (6 O), In at 2.46 Å (6 O); H at 0.970 Å", "from_the_defect_Å": 0.97, "in_the_perfect_film": "In at 2.10 Å (6 O), In at 2.14 Å (6 O), In at 2.16 Å (6 O), In at 2.40 Å (6 O)", "moved_from_there_Å": 2.22, "initial-state_shift_in_r²SCAN_eV": 0.73, "of_which_the_change_from_the_perfect_film_eV": 0.77, "shift_with_the_hole_eV": {"r²SCAN": 1.3, "LAK": 1.46, "HSE06": 1.28}}, {"line": "In 3d of atom 20", "is": "a metal with a share of the trapped electrons", "neighbours": "O at 2.09, 2.22, 2.25, 2.37 and 2.40 Å; nearest metal In at 2.89 Å", "from_the_defect_Å": 3.95, "in_the_perfect_film": "O at 2.09, 2.14, 2.17, 2.26, 2.27 and 2.33 Å; nearest metal In at 3.16 Å", "moved_from_there_Å": 0.16, "s_electrons_gained_in_r²SCAN": 0.1, "initial-state_shift_in_r²SCAN_eV": 0.43, "of_which_the_change_from_the_perfect_film_eV": 0.28, "shift_with_the_hole_eV": {"r²SCAN": -0.46, "LAK": -0.54, "HSE06": -0.62}}, {"line": "In 3d of atom 23", "is": "a metal with a share of the trapped electrons", "neighbours": "O at 2.07, 2.15, 2.26, 2.33 and 2.37 Å; nearest metal In at 2.89 Å", "from_the_defect_Å": 4.11, "in_the_perfect_film": "O at 2.10, 2.11, 2.12, 2.16, 2.27 and 2.49 Å; nearest metal In at 3.12 Å", "moved_from_there_Å": 0.29, "s_electrons_gained_in_r²SCAN": 0.08, "initial-state_shift_in_r²SCAN_eV": 0.39, "of_which_the_change_from_the_perfect_film_eV": 0.23, "shift_with_the_hole_eV": {"r²SCAN": -0.43, "LAK": -0.52, "HSE06": -0.58}}], "other_atoms_within_4_Å": {"columns": "the atom (and its neighbours), its distance from the defect in Å, its initial-state shift in r²SCAN, and the change in that from the perfect film, in eV", "rows": ["O 108 (In3) 2.03 0.22 0.31", "O 83 (In3, was In4) 2.07 -0.08 -0.21", "In 58 (6 O, was 5 O) 2.47 0.32 0.13", "In 39 (5 O, was 6 O) 2.50 -0.15 -0.02", "In 7 (5 O) 2.61 0.35 -0.06", "In 32 (6 O, was 5 O) 2.86 -0.06 -0.13", "In 41 (6 O) 2.86 -0.24 -0.14", "O 149 (In3) 3.09 -0.04 0.06", "O 167 (In4) 3.11 0.45 -0.03", "O 122 (In4) 3.29 0.60 0.00", "In 10 (5 O, was 6 O) 3.33 0.05 0.14", "O 116 (In4) 3.36 0.28 0.19", "O 86 (In3) 3.36 -0.24 -0.28", "O 73 (In3, was In4) 3.40 -1.04 -1.14", "O 99 (In3, was In4) 3.67 -0.06 0.00", "O 106 (In4) 3.91 0.18 0.27", "In 42 (5 O) 3.92 0.40 0.18"]}, "initial-state_shifts_in_r²SCAN_of_the_cell's_101_O_other_than_a_hydroxyl's": {"mean_change_from_the_perfect_film_of_the_10_within_4_Å_eV": -0.08, "greatest_eV": {"here": 0.78, "at_the_same_sites_in_the_perfect_film": 0.75}, "number_over_+0.8_eV": {"here": 0, "at_the_same_sites_in_the_perfect_film": 0}}, "rough_addition_to_the_shifts_beside_the_defect_if_it_were_alone,_with_no_background_or_free_carriers,_as_a_point_charge_in_the_film's_calculated_static_permittivity_eV": -0.17, "mean_seconds_for_one_hole_on_16_vCPUs,_with_the_last_two_starting_from_r²SCAN's_orbitals": {"the start in PBEsol": 240, "r²SCAN": 364, "LAK": 529, "HSE06": 2290}, "run_times": ["r²SCAN ground state, with core levels and field gradients, in VASP, 2 runs (174 to 175 atoms): 604 to 612 s each on 16 vCPUs (AMD EPYC, Intel Xeon).", "single points with a core hole in r²SCAN, then LAK, then HSE06, in VASP, 3 runs (175 atoms): 3,083 to 3,618 s each on 16 vCPUs (AMD EPYC).", "LAK ground state, with core levels and field gradients, in VASP (175 atoms): 970 s on 16 vCPUs (AMD EPYC).", "HSE06 ground state, with core levels and field gradients, in VASP (175 atoms): 3,807 s on 16 vCPUs (AMD EPYC)."]}